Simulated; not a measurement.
{"formula": "La8Au2Ga", "space_group": "C2/m", "property": "Mössbauer parameters", "of": {"nucleus": "197Au"}, "method": {"name": "r²SCAN", "program": "dft", "known_error": "Those of linear gold(I) were 11 to 38% too small, and those of square-planar gold(III) up to 1.9 mm/s off, most of all where the measured one is near zero."}, "notes": ["Spin–orbit coupling is left out, which can move the gradients at and beside Au. In our tests it moved some heavy elements' by next to nothing, and Bi's in Bi₂Se₃ by over half.", "The line was fitted to shifts from −1.47 to +2.45 mm/s, so one outside that range may be further off."], "structure": {"cell": {"a": 19.23, "b": 5.241, "c": 7.287, "beta": 110.51}, "sites": [["La", "4i", 0.0863, 0, 0.4695], ["La", "4i", 0.1713, 0, 0.9992], ["La", "4i", 0.304, 0, 0.6571], ["La", "4i", 0.482, 0, 0.2263], ["Au", "4i", 0.3294, 0, 0.2675], ["Ga", "2a", 0, 0, 0]], "relaxed_in": "r²SCAN", "starting_structure": "a calculated one from the Alexandria database"}, "values": {"sites": {"Au": {"isomer_shift_mm_per_s": null, "quadrupole_splitting_mm_per_s": 2.03, "Vzz_1e21_V_per_m2": 18.1, "asymmetry": 0.58, "Vzz_axis": "towards a neighbouring La"}}}, "ground_state": {"method": "r²SCAN", "program": "dft", "energy_above_hull_meV_per_atom": null, "magnetic_order": "none"}, "notes_on_the_results": {"notes": ["The parameters are for atoms at rest. Velocities are for the γ ray of 77.3 keV. The splitting has the sign of eQVzz, for the ground level's tabulated quadrupole moment Q of +547 mb (Stone, IAEA, INDC(NDS)-0833, 2021).", "At Au the isomer shift comes out as +6.65 mm/s.", "By Löwdin's projections in the DFT code, Au's d orbitals hold 9.49 electrons, and dxy + dx²−y² − (dxz + dyz)/2 − dz² is +0.01, with z along the axis of Vzz. These counts move charge from anions to cations, so they compare only between sites with like neighbours, and to about 0.03 electron. A positive imbalance makes Vzz more positive, but uneven p orbitals, which aren't counted, often outweigh it.", "The isomer shift is against a source in Pt, from the density at the nucleus by a straight line that is fitted to the measured shifts of 12 sites. It misses those by nearly a fifth of their range, so the shift isn't given as a value.", "The remaining notes are on the crystal's structure and ground state.", "We don't give the energy above the hull, which is in doubt."]}, "run_times": {"this_property": ["r²SCAN single point with electric field gradients (11 atoms, 576 k-points): 3.9 min on 4 vCPUs (Intel Xeon).", "r²SCAN single point with electric field gradients on a coarser k-mesh as a check (11 atoms, 315 k-points): 88 s on 4 vCPUs (Intel Xeon).", "r²SCAN single point (11 atoms, 315 k-points): 34 s on 16 vCPUs (AMD EPYC).", "Together these used 31 vCPU-minutes."]}}